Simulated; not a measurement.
{"material": "amorphous Zr₄₉Al₄₀Ta₁₁ oxide", "family": "amorphous high-κ oxides", "design": {"base": "Zr", "second": "Al", "second_percent": 40, "third": "Ta", "third_percent": 11, "fourth": null, "fourth_percent": 0, "nitrogen": 0}, "nominal_atomic_percent": {"Al": 14.01, "O": 64.97, "Ta": 3.85, "Zr": 17.16}, "method": "One cell of this glass, which learned potentials quenched from the melt and DFT then relaxed. One cell's values scatter about the glass's. Springs kept the hot anions from pairing. So fast a quench leaves more disorder than a real glass has, and the composition may really crystallise or unmix. VASP then calculated the cells in r²SCAN+rVV10 at one k-point, without spin. A cell counts as relaxed if no force is over 0.15 eV/Å. A learned potential proposes how the ions follow a strain or a field, and directions in which it slides are pinned. That can leave one cell's modulus a fifth too high. The moduli are Voigt's averages, an upper bound. Neighbours are counted within 1.32 times the cation's usual distance to its three nearest anions, and their means are over the cations. The mean bond length averages each kind of bond's median. The formation energy is from the elements' crystals and molecules, whose runs had their own cutoff and k-meshes, with no correction. The electrons' responses are plain r²SCAN's. The spectrum is of independent electrons on a finer mesh, with the empty bands raised by HSE06's shift. Tauc's line is fitted where α is 30,000 to 200,000 per cm, and no gap is given where it ends well below the cells' lowest transitions. The index is at 633 nm, from ε∞ in a finite field, with that spectrum's dispersion.", "check_against_measurements": {"summary": "Against measurements on dense films and bulk glasses of oxides and oxynitrides, this method's mean error, and its root-mean-square error in a change, were: density 1% low and 5% (45 cases); Young's modulus 18% low and 21% (29 cases); index 1% high and 3% (34 cases); dielectric constant κ 3% low and 37% (76 cases); Tauc gap 13% low and 23% (31 cases, and 1 with no value). Over amorphous materials of all sorts, they were 1% high and 2% for 50 bond lengths, and 1% high and 13% for 53 coordination numbers. No formation energy or thermal conductivity was compared.", "properties": {"density": {"bar": "met", "least_change_taken_as_resolved": "12%"}, "Young's modulus": {"bar": "missed, with an error in a change of 21% (23% among films), against a bar of 11% and 64% for predicting no change", "least_change_taken_as_resolved": "26%"}, "refractive index": {"bar": "missed, with an error in a change of 4.1% among films, against a bar of 3.5% and 19% for predicting no change", "least_change_taken_as_resolved": "7%"}, "dielectric constant κ": {"bar": "missed, with an error in a change of 37% (45% among films), against a bar of 15% and 90% for predicting no change", "least_change_taken_as_resolved": "57%"}, "Tauc gap": {"bar": "missed, with an error in a change of 23%, against a bar of 9% and 39% for predicting no change", "least_change_taken_as_resolved": "26%"}, "mean bond length": {"bar": "missed, with an error in a change of 2.7% among films, against a bar of 2% and 22% for predicting no change", "least_change_taken_as_resolved": "4%"}, "mean coordination number": {"bar": "missed, with an error in a change of 13% (15% among films), against a bar of 10% and 69% for predicting no change", "least_change_taken_as_resolved": "17%"}}}, "known_limit": "In the comparison with measurements, five of nine films with much La or Zr had a calculated κ of 1.6 to 1.8 times the measured one, though two of LaLuO₃ had a third too little. So a rise in κ that comes from adding either may not be real.", "atoms_in_the_cell": {"Al": 14, "O": 65, "Ta": 4, "Zr": 17}, "density_g_per_cm3": 4.985, "youngs_modulus_gpa": 135.317, "mean_coordination": 5.629, "mean_bond_length_angstrom": 2.015, "formation_energy_ev_per_atom": -3.411, "static_dielectric_constant": 15.341, "refractive_index": 1.988, "tauc_gap_ev": 5.282, "bulk_modulus_gpa": 109.387, "shear_modulus_gpa": 52.293, "electronic_dielectric_constant": 3.837, "hse06_gap_between_levels_at_gamma_ev": 5.177, "failures": [], "structure_from_the_learned_potential": {"cubic_cell_side_angstrom": 10.74, "positions_angstrom": {"Al": [[4.766, 4.289, 9.185], [10.594, 10.284, 7.427], [4.343, 3.865, 4.988], [9.745, 5.789, 10.097], [3.056, 9.459, 3.885], [0.601, 9.265, 4.827], [4.976, 7.397, 8.414], [6.956, 2.339, 10.182], [4.743, 0.109, 2.223], [8.041, 1.047, 8.262], [5.684, 9.123, 5.841], [6.003, 5.301, 6.607], [0.931, 7.645, 0.458], [7.901, 7.206, 5.412]], "O": [[1.087, 5.774, 6.262], [7.269, 4.303, 2.952], [4.285, 3.836, 3.269], [7.667, 1.544, 6.577], [9.677, 4.336, 3.603], [3.997, 0.617, 7.436], [9.366, 3.704, 5.971], [5.051, 5.987, 9.57], [0.359, 4.07, 0.599], [5.922, 0.122, 5.437], [10.489, 9.695, 3.201], [2.048, 5.143, 4.049], [7.587, 9.01, 6.152], [2.241, 6.779, 1.173], [9.081, 6.99, 6.748], [1.793, 10.596, 4.577], [1.013, 2.519, 3.757], [4.399, 5.426, 5.792], [0.449, 6.806, 9.722], [3.858, 8.951, 5.463], [7.592, 10.148, 8.687], [6.391, 6.802, 7.445], [10.16, 7.362, 1.377], [9.978, 8.842, 8.232], [5.716, 3.939, 7.719], [7.662, 10.132, 3.241], [4.68, 10.38, 0.559], [8.344, 2.614, 9.141], [6.138, 1.431, 8.706], [3.383, 7.316, 7.52], [1.224, 8.438, 6.477], [10.024, 10.188, 5.71], [7.691, 2.694, 1.111], [5.396, 5.81, 1.623], [9.758, 1.583, 1.943], [0.809, 2.682, 9.08], [8.804, 7.607, 3.95], [5.792, 1.476, 2.394], [3.519, 9.426, 9.359], [6.063, 3.247, 5.203], [9.762, 0.966, 7.947], [8.525, 5.125, 0.5], [4.781, 9.316, 3.084], [1.526, 1.535, 1.018], [7.365, 5.424, 5.441], [1.148, 9.352, 0.357], [2.929, 10.732, 2.405], [8.427, 6.932, 9.626], [8.156, 1.849, 3.936], [5.721, 3.557, 10.529], [1.819, 8.124, 4.034], [3.68, 2.695, 6.095], [3.261, 3.914, 0.923], [6.963, 0.649, 0.145], [8.856, 10.005, 1.07], [0.938, 2.875, 6.568], [6.2, 7.663, 4.832], [5.27, 9.106, 7.597], [7.266, 7.736, 1.605], [2.921, 1.445, 9.763], [3.946, 6.795, 3.593], [6.158, 8.201, 9.735], [9.997, 5.004, 8.52], [3.112, 3.731, 8.967], [1.512, 0.094, 7.689]], "Ta": [[1.939, 3.037, 10.617], [7.969, 0.76, 1.831], [7.932, 3.666, 4.645], [9.119, 8.555, 2.339]], "Zr": [[5.536, 1.778, 6.698], [5.716, 3.54, 1.913], [9.415, 3.71, 1.701], [0.917, 0.832, 2.869], [3.077, 5.485, 2.3], [7.951, 8.259, 8.17], [8.077, 0.083, 5.156], [0.551, 4.059, 4.955], [3.027, 9.461, 7.377], [0.1, 6.944, 7.634], [9.987, 3.107, 7.893], [6.771, 6.467, 0.069], [2.741, 6.809, 5.456], [2.634, 10.546, 0.167], [5.682, 7.506, 2.972], [5.592, 10.236, 9.478], [2.432, 2.043, 7.71]]}}, "structure_relaxed_by_dft": {"cubic_cell_side_angstrom": 10.714, "positions_angstrom": {"Al": [[4.726, 4.271, 9.167], [10.573, 10.24, 7.441], [4.316, 3.832, 4.93], [9.826, 5.642, 10.149], [3.052, 9.449, 3.878], [0.605, 9.245, 4.825], [4.958, 7.369, 8.426], [6.915, 2.314, 10.159], [4.716, 0.129, 2.209], [8.01, 1.037, 8.246], [5.68, 9.083, 5.847], [5.97, 5.289, 6.596], [0.944, 7.671, 0.454], [7.894, 7.179, 5.419]], "O": [[1.107, 5.753, 6.257], [7.31, 4.277, 2.932], [4.236, 3.821, 3.209], [7.667, 1.58, 6.554], [9.651, 4.328, 3.616], [4.002, 0.605, 7.434], [9.351, 3.715, 5.958], [5.053, 5.954, 9.565], [0.213, 4.207, 0.461], [5.936, 0.103, 5.442], [10.459, 9.689, 3.208], [2.038, 5.167, 4.002], [7.579, 8.965, 6.158], [2.327, 6.919, 1.159], [9.062, 6.942, 6.752], [1.793, 10.587, 4.569], [1.0, 2.532, 3.728], [4.388, 5.386, 5.749], [0.505, 6.758, 9.725], [3.857, 8.934, 5.452], [7.567, 10.109, 8.636], [6.377, 6.775, 7.447], [10.188, 7.312, 1.41], [9.987, 8.789, 8.243], [5.681, 3.918, 7.697], [7.644, 10.079, 3.244], [4.645, 10.363, 0.551], [8.308, 2.608, 9.13], [6.132, 1.423, 8.674], [3.38, 7.278, 7.512], [1.237, 8.416, 6.458], [10.004, 10.152, 5.726], [7.642, 2.672, 1.101], [5.413, 5.79, 1.628], [9.717, 1.596, 1.924], [0.787, 2.65, 9.033], [8.808, 7.571, 3.962], [5.784, 1.475, 2.399], [3.49, 9.373, 9.353], [6.028, 3.21, 5.139], [9.728, 0.94, 7.95], [8.433, 5.085, 0.493], [4.765, 9.325, 3.089], [1.496, 1.611, 1.002], [7.334, 5.396, 5.438], [1.076, 9.393, 0.346], [2.901, 0.018, 2.376], [8.488, 6.875, 9.624], [8.147, 1.823, 3.925], [5.639, 3.49, 10.507], [1.822, 8.113, 4.017], [3.659, 2.661, 6.042], [3.164, 4.037, 0.853], [6.937, 0.622, 0.138], [8.837, 9.96, 1.074], [0.922, 2.846, 6.532], [6.192, 7.637, 4.83], [5.241, 9.062, 7.592], [7.298, 7.7, 1.619], [2.939, 1.497, 9.744], [3.976, 6.796, 3.598], [6.171, 8.178, 9.728], [9.993, 4.97, 8.498], [3.066, 3.75, 8.899], [1.51, 0.087, 7.709]], "Ta": [[1.896, 3.077, 10.543], [7.939, 0.746, 1.831], [7.922, 3.644, 4.653], [9.113, 8.511, 2.342]], "Zr": [[5.522, 1.775, 6.667], [5.718, 3.56, 1.907], [9.335, 3.707, 1.717], [0.909, 0.839, 2.855], [3.08, 5.548, 2.267], [7.965, 8.208, 8.186], [8.066, 0.073, 5.153], [0.564, 4.072, 4.94], [3.019, 9.418, 7.363], [0.11, 6.883, 7.661], [9.934, 3.078, 7.856], [6.807, 6.44, 0.061], [2.74, 6.795, 5.443], [2.6, 10.546, 0.14], [5.69, 7.523, 2.961], [5.576, 10.206, 9.447], [2.419, 2.032, 7.671]]}}, "run_times": ["melt and quench on the learned potential PET-MAD-S 1.6 (with VASP's single points, to correct its pressure), 6 runs (100 to 102 atoms): 6,458 to 7,736 s each on 4 vCPUs (AMD EPYC).", "r²SCAN+rVV10 relaxation in VASP, 6 runs (100 to 102 atoms): 340 to 613 s each on 16 vCPUs (AMD EPYC).", "r²SCAN response to a field in VASP, 4 runs (100 atoms): 1,298 to 2,532 s each on 16 vCPUs (AMD EPYC, Intel Xeon).", "r²SCAN+rVV10 force constants in VASP, 4 runs (100 atoms): 421 to 765 s each on 16 vCPUs (AMD EPYC, Intel Xeon).", "r²SCAN+rVV10 elastic constants in VASP, 5 runs (100 atoms): 633 to 1,520 s each on 16 vCPUs (AMD EPYC, Intel Xeon).", "HSE06 levels in VASP, 4 runs (100 atoms): 234 to 280 s each on 16 vCPUs (AMD EPYC).", "r²SCAN optical spectrum in VASP, 4 runs (100 atoms): 680 to 1,077 s each on 16 vCPUs (AMD EPYC).", "r²SCAN+rVV10 elastic constants in VASP, with no result: 881 s on 16 vCPUs (AMD EPYC)."]}